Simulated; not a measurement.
{"material": "amorphous Al₁O₀.₃₃N₀.₇₈ on InGaP₂", "family": "amorphous insulators on silicon, germanium and other cubic channels", "design": {"channel": "InGaP2", "host": "Al", "guest": "Al", "share": 0.2, "nitrogen": 0.7}, "what": "one periodic stack of amorphous Al₁O₀.₃₃N₀.₇₈ and InGaP₂(001), with two interfaces", "formula": "Al84Ga24In24N72O30P40", "method": "A stack is periodic, with two abrupt interfaces on InGaP₂(001), and has no native oxide, interlayer, hydrogen or fixed charge. Both of the channel's faces end in Ga and In. The insulator has just enough extra anions to take the electrons of the faces' cut bonds. The channel is an unstrained, ordered cell of eight atoms, and not a random alloy. The insulator was melted and quenched between the faces by the learned potential PET-MAD, with every mass set to 25 u, under restraints that keep the channel whole, its back bonds free of anions, the anions apart and the film unpolarised. Then r²SCAN relaxed it for up to about eight steps at one k-point, with the channel's inner planes held, and lined up the two sides by the potentials at their atoms. The insulator's edges are medians over 6 cells of the glass alone, which PET-MAD quenched and r²SCAN relaxed. They are from PBE0 with 1/ε∞ of exact exchange, in one snapshot of PET-MAD's zero-point and 300 K vibrations. The channel's edges are HSE06's at r²SCAN's lattice, with the valence edge raised as spin–orbit coupling raises r²SCAN's. The code is our DFT code, but for the channel's lattice and spin–orbit shift and the glass's ε∞, which are VASP's.", "check_against_measurements": {"summary": "This method failed its check, against internal photoemission from one group on 12 channels and photoemission from seven groups on silicon. Between channels, a change in the insulator's conduction edge over the channel's valence edge was 0.68 eV off (root mean square), where 0.5 was allowed and predicting no change gives 0.70. A change of insulator was 0.69 eV off for electrons, against 0.64, and 0.87 for holes, against 0.92. Without silica, both were about twice as far off as predicting no change. Against internal photoemission, the conduction edges of insulators other than silica lay 0.5 eV too low on silicon, on average, and 0.5 eV too high on germanium. Barriers for holes were 0.7 eV too high on average, and Al₂O₃'s and HfO₂'s on silicon 0.9 to 2.3 eV too high. Nine of the alloy channels weren't compared, SiGe among them. The channel's gap, which the barrier for electrons subtracts, is unchecked, as are the density, the permittivity and the bonds.", "properties": {}}, "caveats": ["The potential feels no long-range field, and it sets where the ions near the interface end up, and so the interface's dipole. Melting eight pairs again in r²SCAN moved their mean barriers by up to 0.7 eV, and the standard errors leave that out.", "A stack has a gap if r²SCAN gives it over 0.3 eV at its one k-point. The others are averaged in, and the mean is unsound if they are the majority.", "By our own rule, a cell is partly crystallised if its cations' strongest Bragg peak is over half a perfect crystal's. Glassy ones have 0.15 to 0.4 of it, and some lie between.", "The hybrid's gaps of these glasses can miss those of real films by about 2 eV either way. Silica's is 9.9 eV against a measured 8.9 (Afanas'ev and Stesmans, 2000)."], "this_stack": {"electron_barrier_ev": 1.666, "hole_barrier_ev": 0.956, "r2scan_gap_at_one_k_point_ev": 0.812}, "mean_of_all_stacks": {"electron_barrier_ev": 1.311, "hole_barrier_ev": 1.311, "percent_with_a_gap": 90.0}, "partly_crystallised": false, "strongest_bragg_peak_of_the_cations": 0.177, "mean_atom_of_the_channel_faces": {"bonds_to_insulator_anions": 1.875, "bonds_to_insulator_cations": 0.562, "bonds_along_the_face": 0.0, "share_with_under_four_bonds": 0.125}, "largest_force_left_ev_angstrom": 0.143, "quench_ps": 13.8, "structure_from_learned_potential": {"lattice_angstrom": [[11.355, 0.0, 0.0], [0.0, 11.355, 0.0], [0.0, 0.0, 33.828]], "sites_fractional": [["Ga", 0.9834, 0.0071, 0.4196], ["In", 0.2217, 0.2196, 0.4209], ["Ga", 0.0374, 0.5185, 0.4225], ["In", 0.2618, 0.7723, 0.4279], ["Ga", 0.516, 0.9757, 0.4286], ["In", 0.7059, 0.2395, 0.4275], ["Ga", 0.5017, 0.5218, 0.4054], ["In", 0.7797, 0.7547, 0.418], ["P", 0.1197, 0.3737, 0.379], ["P", 0.3836, 0.1059, 0.3824], ["P", 0.115, 0.8803, 0.3792], ["P", 0.3721, 0.6445, 0.3743], ["P", 0.6074, 0.3699, 0.3766], ["P", 0.8673, 0.1381, 0.381], ["P", 0.6254, 0.8697, 0.3792], ["P", 0.8948, 0.6116, 0.3789], ["Ga", 0.995, 0.251, 0.3373], ["In", 0.2492, 0.9967, 0.3359], ["Ga", 0.0047, 0.7522, 0.3372], ["In", 0.2495, 0.4997, 0.3348], ["Ga", 0.4894, 0.2389, 0.3371], ["In", 0.7513, 0.0027, 0.3362], ["Ga", 0.5029, 0.7562, 0.335], ["In", 0.7508, 0.4967, 0.336], ["P", 0.1144, 0.125, 0.2937], ["P", 0.3856, 0.375, 0.2937], ["P", 0.1144, 0.625, 0.2937], ["P", 0.3856, 0.875, 0.2937], ["P", 0.6144, 0.125, 0.2937], ["P", 0.8856, 0.375, 0.2937], ["P", 0.6144, 0.625, 0.2937], ["P", 0.8856, 0.875, 0.2937], ["Ga", 0.0, 0.0, 0.2517], ["In", 0.25, 0.25, 0.2517], ["Ga", 0.0, 0.5, 0.2517], ["In", 0.25, 0.75, 0.2517], ["Ga", 0.5, 0.0, 0.2517], ["In", 0.75, 0.25, 0.2517], ["Ga", 0.5, 0.5, 0.2517], ["In", 0.75, 0.75, 0.2517], ["P", 0.1144, 0.375, 0.2098], ["P", 0.3856, 0.125, 0.2098], ["P", 0.1144, 0.875, 0.2098], ["P", 0.3856, 0.625, 0.2098], ["P", 0.6144, 0.375, 0.2098], ["P", 0.8856, 0.125, 0.2098], ["P", 0.6144, 0.875, 0.2098], ["P", 0.8856, 0.625, 0.2098], ["Ga", 0.0, 0.25, 0.1678], ["In", 0.25, 0.0, 0.1678], ["Ga", 0.0, 0.75, 0.1678], ["In", 0.25, 0.5, 0.1678], ["Ga", 0.5, 0.25, 0.1678], ["In", 0.75, 0.0, 0.1678], ["Ga", 0.5, 0.75, 0.1678], ["In", 0.75, 0.5, 0.1678], ["P", 0.1144, 0.125, 0.1259], ["P", 0.3856, 0.375, 0.1259], ["P", 0.1144, 0.625, 0.1259], ["P", 0.3856, 0.875, 0.1259], ["P", 0.6144, 0.125, 0.1259], ["P", 0.8856, 0.375, 0.1259], ["P", 0.6144, 0.625, 0.1259], ["P", 0.8856, 0.875, 0.1259], ["Ga", 0.0007, 0.0028, 0.0846], ["In", 0.2402, 0.2611, 0.0854], ["Ga", 0.9975, 0.5087, 0.0813], ["In", 0.2448, 0.7457, 0.0832], ["Ga", 0.5127, 0.9933, 0.0863], ["In", 0.7474, 0.2543, 0.0829], ["Ga", 0.5014, 0.4984, 0.0828], ["In", 0.7549, 0.7504, 0.0804], ["P", 0.1283, 0.3959, 0.0396], ["P", 0.3913, 0.129, 0.0517], ["P", 0.1094, 0.8837, 0.0389], ["P", 0.387, 0.6294, 0.0423], ["P", 0.6176, 0.3743, 0.0376], ["P", 0.9033, 0.1419, 0.0409], ["P", 0.6278, 0.8933, 0.0381], ["P", 0.9, 0.6399, 0.0346], ["Ga", 0.0282, 0.2628, 0.0005], ["In", 0.2981, 0.9724, 0.0155], ["Ga", 0.9985, 0.8044, 0.9832], ["In", 0.2917, 0.4897, 0.9936], ["Ga", 0.4848, 0.2405, 0.0046], ["In", 0.7863, 0.0152, 0.9964], ["Ga", 0.5057, 0.7581, 0.0002], ["In", 0.7391, 0.535, 0.9982], ["Al", 0.8318, 0.8818, 0.6906], ["N", 0.1896, 0.8715, 0.48], ["Al", 0.6963, 0.3477, 0.8998], ["Al", 0.104, 0.3847, 0.7703], ["Al", 0.3922, 0.0198, 0.7115], ["Al", 0.3549, 0.1104, 0.8613], ["Al", 0.481, 0.9933, 0.9333], ["N", 0.1759, 0.4851, 0.7254], ["N", 0.2445, 0.3857, 0.797], ["Al", 0.8083, 0.365, 0.5329], ["N", 0.4384, 0.8081, 0.8394], ["N", 0.4611, 0.3105, 0.5211], ["N", 0.9544, 0.2852, 0.5407], ["O", 0.8124, 0.5354, 0.5306], ["Al", 0.6516, 0.7202, 0.7925], ["O", 0.485, 0.0479, 0.8341], ["O", 0.6282, 0.4211, 0.8561], ["O", 0.3652, 0.931, 0.758], ["N", 0.3402, 0.987, 0.9014], ["N", 0.8707, 0.9414, 0.5907], ["Al", 0.9613, 0.3049, 0.8481], ["Al", 0.184, 0.0931, 0.6598], ["Al", 0.3506, 0.9084, 0.4988], ["Al", 0.1432, 0.5303, 0.4943], ["Al", 0.439, 0.1852, 0.4828], ["N", 0.9937, 0.4702, 0.7978], ["O", 0.8544, 0.2469, 0.8106], ["N", 0.2458, 0.521, 0.934], ["Al", 0.5919, 0.5444, 0.936], ["O", 0.0823, 0.076, 0.7014], ["Al", 0.0333, 0.5333, 0.847], ["Al", 0.9128, 0.5925, 0.773], ["Al", 0.1115, 0.4015, 0.9239], ["N", 0.1093, 0.639, 0.4546], ["Al", 0.4222, 0.4236, 0.4782], ["Al", 0.6286, 0.6645, 0.6527], ["N", 0.9196, 0.8689, 0.4457], ["O", 0.1263, 0.2367, 0.7578], ["N", 0.9439, 0.6766, 0.6009], ["Al", 0.7043, 0.1149, 0.5001], ["O", 0.7589, 0.6253, 0.769], ["Al", 0.045, 0.1686, 0.5675], ["Al", 0.7113, 0.9786, 0.7671], ["Al", 0.0158, 0.7384, 0.645], ["Al", 0.0467, 0.785, 0.474], ["N", 0.1136, 0.7963, 0.9413], ["Al", 0.3035, 0.2396, 0.7814], ["Al", 0.8729, 0.3516, 0.6942], ["O", 0.8867, 0.571, 0.8659], ["O", 0.698, 0.3512, 0.5709], ["N", 0.9988, 0.1393, 0.8627], ["O", 0.0197, 0.3636, 0.676], ["Al", 0.1308, 0.6357, 0.9201], ["N", 0.1012, 0.3938, 0.8691], ["O", 0.8372, 0.0768, 0.9337], ["Al", 0.3226, 0.3732, 0.5467], ["N", 0.9888, 0.8805, 0.6652], ["Al", 0.576, 0.7899, 0.8756], ["O", 0.0436, 0.4076, 0.472], ["Al", 0.4931, 0.0173, 0.5699], ["Al", 0.1121, 0.0488, 0.8299], ["Al", 0.3106, 0.8621, 0.8655], ["N", 0.4748, 0.2933, 0.7988], ["N", 0.2638, 0.9548, 0.676], ["Al", 0.3944, 0.5803, 0.5401], ["N", 0.8994, 0.852, 0.8819], ["N", 0.9484, 0.7832, 0.5198], ["N", 0.3738, 0.2675, 0.8785], ["N", 0.6053, 0.9278, 0.5958], ["N", 0.6051, 0.8657, 0.7772], ["Al", 0.3222, 0.3407, 0.6968], ["N", 0.8377, 0.9058, 0.7425], ["Al", 0.8195, 0.8503, 0.4903], ["O", 0.3074, 0.7457, 0.904], ["Al", 0.8058, 0.9271, 0.9163], ["Al", 0.97, 0.2613, 0.4831], ["N", 0.7939, 0.2614, 0.4847], ["N", 0.0923, 0.0382, 0.5399], ["N", 0.9997, 0.0329, 0.7888], ["O", 0.8535, 0.8673, 0.9665], ["N", 0.0667, 0.1349, 0.4555], ["O", 0.7106, 0.7292, 0.5698], ["Al", 0.3802, 0.2211, 0.6209], ["Al", 0.7699, 0.2618, 0.7664], ["O", 0.4922, 0.1444, 0.9535], ["N", 0.376, 0.4867, 0.6717], ["N", 0.3191, 0.0757, 0.4984], ["N", 0.1175, 0.8351, 0.7448], ["N", 0.6187, 0.1172, 0.548], ["Al", 0.0131, 0.138, 0.7443], ["Al", 0.8595, 0.7262, 0.8501], ["Al", 0.2602, 0.119, 0.5487], ["O", 0.609, 0.6036, 0.7026], ["N", 0.738, 0.7859, 0.6542], ["N", 0.0474, 0.1385, 0.6231], ["Al", 0.5674, 0.2655, 0.5599], ["N", 0.5292, 0.6374, 0.8972], ["Al", 0.3662, 0.5966, 0.9003], ["N", 0.886, 0.5124, 0.7164], ["O", 0.0147, 0.5286, 0.9343], ["N", 0.1956, 0.2705, 0.5544], ["O", 0.6094, 0.5174, 0.6289], ["N", 0.8026, 0.9906, 0.5161], ["Al", 0.0753, 0.384, 0.5539], ["N", 0.6579, 0.3844, 0.7532], ["N", 0.5103, 0.5489, 0.4583], ["Al", 0.0683, 0.5621, 0.6032], ["N", 0.4036, 0.8823, 0.9725], ["Al", 0.6392, 0.9374, 0.6501], ["N", 0.1014, 0.6696, 0.8671], ["N", 0.8813, 0.2241, 0.7278], ["Al", 0.7276, 0.9979, 0.5668], ["Al", 0.9731, 0.8736, 0.7695], ["Al", 0.1544, 0.0318, 0.4879], ["Al", 0.2636, 0.3952, 0.8512], ["N", 0.1097, 0.611, 0.6559], ["Al", 0.4722, 0.9161, 0.7989], ["Al", 0.399, 0.8298, 0.6658], ["Al", 0.6282, 0.0566, 0.859], ["N", 0.5228, 0.6697, 0.5315], ["N", 0.3444, 0.7122, 0.7039], ["Al", 0.0367, 0.5082, 0.6956], ["Al", 0.3973, 0.6538, 0.822], ["Al", 0.4331, 0.281, 0.9296], ["N", 0.8614, 0.3271, 0.8928], ["N", 0.7016, 0.7379, 0.479], ["Al", 0.8792, 0.487, 0.9103], ["Al", 0.2739, 0.524, 0.7703], ["N", 0.3675, 0.4887, 0.5822], ["O", 0.3697, 0.3244, 0.9764], ["Al", 0.755, 0.1585, 0.6959], ["N", 0.6979, 0.7183, 0.8463], ["N", 0.6673, 0.1331, 0.7464], ["N", 0.1586, 0.8929, 0.8464], ["N", 0.5407, 0.5967, 0.8028], ["Al", 0.2758, 0.8568, 0.9383], ["Al", 0.8878, 0.0948, 0.8239], ["O", 0.431, 0.8892, 0.545], ["N", 0.4806, 0.7138, 0.6277], ["Al", 0.9559, 0.9385, 0.5436], ["N", 0.0733, 0.5455, 0.545], ["Al", 0.9379, 0.6394, 0.5453], ["N", 0.6228, 0.9389, 0.9022], ["O", 0.3746, 0.2978, 0.4503], ["N", 0.2539, 0.2494, 0.655], ["N", 0.2982, 0.4935, 0.5056], ["N", 0.5811, 0.1107, 0.4598], ["Al", 0.9261, 0.0183, 0.636], ["Al", 0.1279, 0.7429, 0.8163], ["Al", 0.6598, 0.3672, 0.6258], ["O", 0.0709, 0.4078, 0.6058], ["Al", 0.814, 0.7861, 0.6046], ["O", 0.4153, 0.4906, 0.7484], ["Al", 0.5403, 0.7823, 0.5764], ["O", 0.7436, 0.0327, 0.8232], ["Al", 0.9389, 0.1886, 0.9134], ["Al", 0.247, 0.5874, 0.6852], ["N", 0.7433, 0.4885, 0.9363], ["Al", 0.0553, 0.8254, 0.8854], ["N", 0.3678, 0.1022, 0.5875], ["Al", 0.5172, 0.3025, 0.8506], ["N", 0.5808, 0.626, 0.982], ["N", 0.9624, 0.7317, 0.8015], ["Al", 0.531, 0.4454, 0.783], ["O", 0.5491, 0.3838, 0.9271], ["Al", 0.7234, 0.5228, 0.7307], ["Al", 0.4462, 0.5414, 0.6246], ["O", 0.2537, 0.1262, 0.8203], ["Al", 0.0971, 0.2919, 0.6389], ["N", 0.2652, 0.6799, 0.7889], ["N", 0.3867, 0.2051, 0.7285], ["Al", 0.2733, 0.7948, 0.7481], ["N", 0.5048, 0.9479, 0.6797], ["O", 0.6237, 0.2067, 0.8763], ["N", 0.3489, 0.5298, 0.8533], ["O", 0.5206, 0.2865, 0.6127], ["Al", 0.5407, 0.234, 0.7524], ["Al", 0.6115, 0.5763, 0.8524], ["N", 0.4403, 0.8412, 0.4578], ["Al", 0.1144, 0.9197, 0.7004], ["Al", 0.4551, 0.5856, 0.7092], ["Al", 0.6907, 0.6432, 0.5264], ["Al", 0.5343, 0.7093, 0.4757], ["N", 0.0491, 0.264, 0.9479], ["N", 0.745, 0.3032, 0.665], ["N", 0.78, 0.026, 0.665]]}, "structure_after_r2scan": {"lattice_angstrom": [[11.355, 0.0, 0.0], [0.0, 11.355, 0.0], [0.0, 0.0, 33.828]], "sites_fractional": [["Ga", 0.98, 0.0033, 0.4202], ["In", 0.2167, 0.2151, 0.4217], ["Ga", 0.0336, 0.5134, 0.4226], ["In", 0.2576, 0.7678, 0.4285], ["Ga", 0.5104, 0.9717, 0.4291], ["In", 0.7007, 0.2349, 0.4283], ["Ga", 0.4987, 0.518, 0.4056], ["In", 0.7756, 0.7511, 0.4185], ["P", 0.1186, 0.3709, 0.3791], ["P", 0.3797, 0.1033, 0.3828], ["P", 0.1126, 0.8774, 0.3795], ["P", 0.3712, 0.6436, 0.3744], ["P", 0.6044, 0.3661, 0.3769], ["P", 0.8652, 0.1366, 0.3815], ["P", 0.6227, 0.868, 0.3794], ["P", 0.8926, 0.6095, 0.379], ["Ga", 0.9934, 0.2495, 0.3375], ["In", 0.2469, 0.994, 0.3359], ["Ga", 0.0026, 0.7504, 0.3373], ["In", 0.2485, 0.4981, 0.3351], ["Ga", 0.4864, 0.2362, 0.3372], ["In", 0.75, 0.0011, 0.3365], ["Ga", 0.5019, 0.7547, 0.3349], ["In", 0.7483, 0.4942, 0.3363], ["P", 0.1144, 0.125, 0.2937], ["P", 0.3856, 0.375, 0.2937], ["P", 0.1144, 0.625, 0.2937], ["P", 0.3856, 0.875, 0.2937], ["P", 0.6144, 0.125, 0.2937], ["P", 0.8856, 0.375, 0.2937], ["P", 0.6144, 0.625, 0.2937], ["P", 0.8856, 0.875, 0.2937], ["Ga", 0.0, 0.0, 0.2517], ["In", 0.25, 0.25, 0.2517], ["Ga", 0.0, 0.5, 0.2517], ["In", 0.25, 0.75, 0.2517], ["Ga", 0.5, 0.0, 0.2517], ["In", 0.75, 0.25, 0.2517], ["Ga", 0.5, 0.5, 0.2517], ["In", 0.75, 0.75, 0.2517], ["P", 0.1144, 0.375, 0.2098], ["P", 0.3856, 0.125, 0.2098], ["P", 0.1144, 0.875, 0.2098], ["P", 0.3856, 0.625, 0.2098], ["P", 0.6144, 0.375, 0.2098], ["P", 0.8856, 0.125, 0.2098], ["P", 0.6144, 0.875, 0.2098], ["P", 0.8856, 0.625, 0.2098], ["Ga", 0.0, 0.25, 0.1678], ["In", 0.25, 0.0, 0.1678], ["Ga", 0.0, 0.75, 0.1678], ["In", 0.25, 0.5, 0.1678], ["Ga", 0.5, 0.25, 0.1678], ["In", 0.75, 0.0, 0.1678], ["Ga", 0.5, 0.75, 0.1678], ["In", 0.75, 0.5, 0.1678], ["P", 0.1144, 0.125, 0.1259], ["P", 0.3856, 0.375, 0.1259], ["P", 0.1144, 0.625, 0.1259], ["P", 0.3856, 0.875, 0.1259], ["P", 0.6144, 0.125, 0.1259], ["P", 0.8856, 0.375, 0.1259], ["P", 0.6144, 0.625, 0.1259], ["P", 0.8856, 0.875, 0.1259], ["Ga", 0.0009, 0.0021, 0.0843], ["In", 0.2422, 0.2586, 0.0854], ["Ga", 0.9989, 0.5064, 0.0813], ["In", 0.244, 0.7467, 0.0831], ["Ga", 0.5125, 0.9922, 0.0863], ["In", 0.7475, 0.2535, 0.0828], ["Ga", 0.5008, 0.4973, 0.0821], ["In", 0.7556, 0.7488, 0.08], ["P", 0.1264, 0.3905, 0.0397], ["P", 0.3898, 0.1239, 0.0516], ["P", 0.1065, 0.881, 0.0386], ["P", 0.382, 0.6244, 0.0422], ["P", 0.6159, 0.3708, 0.0374], ["P", 0.8989, 0.1361, 0.0409], ["P", 0.6238, 0.8876, 0.0382], ["P", 0.9007, 0.6358, 0.0344], ["Ga", 0.0258, 0.2546, 0.0013], ["In", 0.2947, 0.9706, 0.014], ["Ga", 0.9938, 0.7915, 0.9838], ["In", 0.2892, 0.4809, 0.9934], ["Ga", 0.4845, 0.2337, 0.0041], ["In", 0.7837, 0.0045, 0.9968], ["Ga", 0.5027, 0.7489, 0.0005], ["In", 0.739, 0.5302, 0.9979], ["Al", 0.8265, 0.8738, 0.6911], ["N", 0.1843, 0.8668, 0.4804], ["Al", 0.6917, 0.3352, 0.901], ["Al", 0.1003, 0.3715, 0.7707], ["Al", 0.3857, 0.0115, 0.7122], ["Al", 0.3508, 0.0979, 0.862], ["Al", 0.4763, 0.982, 0.934], ["N", 0.1774, 0.4658, 0.724], ["N", 0.2412, 0.3735, 0.7971], ["Al", 0.8029, 0.3586, 0.5333], ["N", 0.433, 0.7953, 0.8399], ["N", 0.4567, 0.3049, 0.5212], ["N", 0.9495, 0.2785, 0.5406], ["O", 0.8068, 0.5295, 0.5309], ["Al", 0.647, 0.7088, 0.7934], ["O", 0.4804, 0.0352, 0.8348], ["O", 0.6242, 0.4085, 0.8574], ["O", 0.3595, 0.9198, 0.7586], ["N", 0.3355, 0.9747, 0.902], ["N", 0.8648, 0.9344, 0.5909], ["Al", 0.9572, 0.2876, 0.8506], ["Al", 0.1777, 0.0852, 0.6609], ["Al", 0.3454, 0.9039, 0.4994], ["Al", 0.1379, 0.5245, 0.4947], ["Al", 0.4343, 0.1801, 0.4833], ["N", 0.9953, 0.4664, 0.7963], ["O", 0.8529, 0.2356, 0.8116], ["N", 0.2424, 0.5077, 0.934], ["Al", 0.5878, 0.5335, 0.9366], ["O", 0.0748, 0.0652, 0.7017], ["Al", 0.0296, 0.5203, 0.8469], ["Al", 0.9097, 0.5858, 0.7728], ["Al", 0.1083, 0.3875, 0.9242], ["N", 0.1056, 0.6341, 0.4548], ["Al", 0.4173, 0.4179, 0.4784], ["Al", 0.6246, 0.6555, 0.6535], ["N", 0.9148, 0.8647, 0.4461], ["O", 0.121, 0.2234, 0.759], ["N", 0.9395, 0.6692, 0.6014], ["Al", 0.6988, 0.1086, 0.501], ["O", 0.7552, 0.6159, 0.7694], ["Al", 0.0391, 0.1617, 0.5681], ["Al", 0.7059, 0.9671, 0.7674], ["Al", 0.0065, 0.7261, 0.647], ["Al", 0.0417, 0.7798, 0.4744], ["N", 0.1098, 0.7818, 0.9424], ["Al", 0.2981, 0.2268, 0.7819], ["Al", 0.866, 0.3418, 0.6949], ["O", 0.8836, 0.5565, 0.8662], ["O", 0.6934, 0.3426, 0.5713], ["N", 0.9937, 0.1235, 0.8644], ["O", 0.0123, 0.352, 0.6765], ["Al", 0.1264, 0.6219, 0.9206], ["N", 0.096, 0.3796, 0.8692], ["O", 0.8324, 0.0619, 0.9353], ["Al", 0.3178, 0.367, 0.5469], ["N", 0.9828, 0.8708, 0.6652], ["Al", 0.5705, 0.777, 0.8762], ["O", 0.0385, 0.4025, 0.4715], ["Al", 0.4877, 0.0108, 0.5709], ["Al", 0.1072, 0.0348, 0.8308], ["Al", 0.3058, 0.8491, 0.8663], ["N", 0.4709, 0.2819, 0.7992], ["N", 0.2583, 0.9464, 0.6762], ["Al", 0.3896, 0.5741, 0.5406], ["N", 0.8947, 0.8351, 0.8838], ["N", 0.9435, 0.7775, 0.52], ["N", 0.3694, 0.2562, 0.8789], ["N", 0.5998, 0.9203, 0.5963], ["N", 0.6006, 0.8541, 0.778], ["Al", 0.3086, 0.3366, 0.6988], ["N", 0.8337, 0.8978, 0.7427], ["Al", 0.8147, 0.845, 0.4909], ["O", 0.3042, 0.7341, 0.9053], ["Al", 0.7998, 0.9114, 0.9172], ["Al", 0.9655, 0.2558, 0.4834], ["N", 0.7893, 0.255, 0.4852], ["N", 0.0866, 0.0321, 0.5402], ["N", 0.9956, 0.0213, 0.7898], ["O", 0.8481, 0.8541, 0.9679], ["N", 0.0635, 0.131, 0.4556], ["O", 0.7063, 0.7235, 0.57], ["Al", 0.3738, 0.2165, 0.6221], ["Al", 0.7655, 0.2511, 0.7676], ["O", 0.4872, 0.1339, 0.9543], ["N", 0.3719, 0.4779, 0.6717], ["N", 0.3136, 0.0709, 0.4987], ["N", 0.1111, 0.8235, 0.7444], ["N", 0.6133, 0.1096, 0.5488], ["Al", 0.0068, 0.1266, 0.7452], ["Al", 0.8541, 0.7122, 0.8508], ["Al", 0.2558, 0.1142, 0.5492], ["O", 0.6046, 0.5931, 0.7031], ["N", 0.7335, 0.7772, 0.6545], ["N", 0.0416, 0.13, 0.6233], ["Al", 0.5614, 0.2583, 0.5606], ["N", 0.5245, 0.6248, 0.8977], ["Al", 0.3619, 0.5849, 0.9003], ["N", 0.8822, 0.5037, 0.7165], ["O", 0.0113, 0.5134, 0.935], ["N", 0.1901, 0.2648, 0.5541], ["O", 0.606, 0.5095, 0.629], ["N", 0.7976, 0.9849, 0.5168], ["Al", 0.0702, 0.3771, 0.5543], ["N", 0.6547, 0.3739, 0.7539], ["N", 0.5042, 0.5444, 0.4585], ["Al", 0.0619, 0.5537, 0.6037], ["N", 0.3998, 0.873, 0.9731], ["Al", 0.6333, 0.928, 0.651], ["N", 0.0976, 0.6562, 0.8679], ["N", 0.8756, 0.2146, 0.7285], ["Al", 0.722, 0.9907, 0.5675], ["Al", 0.9679, 0.8632, 0.77], ["Al", 0.1488, 0.0269, 0.4885], ["Al", 0.2596, 0.3832, 0.8513], ["N", 0.1035, 0.6, 0.6566], ["Al", 0.467, 0.9038, 0.7993], ["Al", 0.3943, 0.8209, 0.6668], ["Al", 0.6237, 0.0438, 0.8595], ["N", 0.5178, 0.6644, 0.5318], ["N", 0.3393, 0.7018, 0.7044], ["Al", 0.0338, 0.4947, 0.6962], ["Al", 0.3921, 0.6414, 0.822], ["Al", 0.4291, 0.2708, 0.9298], ["N", 0.8571, 0.3121, 0.8949], ["N", 0.6967, 0.7322, 0.4791], ["Al", 0.8758, 0.4733, 0.9107], ["Al", 0.27, 0.5108, 0.7703], ["N", 0.3636, 0.482, 0.5823], ["O", 0.3672, 0.3162, 0.9769], ["Al", 0.7492, 0.1485, 0.6969], ["N", 0.6926, 0.705, 0.8472], ["N", 0.6622, 0.1229, 0.7473], ["N", 0.1538, 0.8791, 0.8472], ["N", 0.536, 0.5844, 0.8032], ["Al", 0.2713, 0.8452, 0.9391], ["Al", 0.8835, 0.082, 0.8247], ["O", 0.4241, 0.884, 0.5455], ["N", 0.4765, 0.7055, 0.6282], ["Al", 0.9504, 0.9325, 0.5442], ["N", 0.0683, 0.539, 0.5456], ["Al", 0.9331, 0.6338, 0.5461], ["N", 0.6181, 0.9259, 0.9032], ["O", 0.37, 0.2923, 0.4504], ["N", 0.2464, 0.2423, 0.6557], ["N", 0.2936, 0.4877, 0.5057], ["N", 0.5764, 0.1061, 0.4602], ["Al", 0.9205, 0.0097, 0.6365], ["Al", 0.1226, 0.7293, 0.8173], ["Al", 0.6549, 0.3585, 0.6266], ["O", 0.0631, 0.3995, 0.6061], ["Al", 0.809, 0.7794, 0.605], ["O", 0.4114, 0.479, 0.7484], ["Al", 0.5363, 0.7747, 0.5775], ["O", 0.7393, 0.0215, 0.8241], ["Al", 0.9338, 0.1732, 0.915], ["Al", 0.2435, 0.5775, 0.6849], ["N", 0.7399, 0.479, 0.9367], ["Al", 0.0506, 0.8113, 0.8862], ["N", 0.3635, 0.0988, 0.5879], ["Al", 0.5139, 0.2896, 0.8508], ["N", 0.5792, 0.6178, 0.9823], ["N", 0.9572, 0.7228, 0.8023], ["Al", 0.5264, 0.4337, 0.783], ["O", 0.5475, 0.3711, 0.9289], ["Al", 0.719, 0.5129, 0.7316], ["Al", 0.4425, 0.5329, 0.625], ["O", 0.2486, 0.1132, 0.8214], ["Al", 0.0903, 0.2831, 0.6393], ["N", 0.2592, 0.6668, 0.7888], ["N", 0.3798, 0.1949, 0.729], ["Al", 0.2668, 0.7833, 0.7485], ["N", 0.4993, 0.9396, 0.6806], ["O", 0.6191, 0.1939, 0.8771], ["N", 0.3427, 0.5185, 0.8535], ["O", 0.5148, 0.2804, 0.6132], ["Al", 0.535, 0.223, 0.7527], ["Al", 0.6059, 0.5633, 0.8529], ["N", 0.4348, 0.8368, 0.458], ["Al", 0.1084, 0.9097, 0.7003], ["Al", 0.4507, 0.575, 0.7096], ["Al", 0.6858, 0.6382, 0.5268], ["Al", 0.5286, 0.7049, 0.476], ["N", 0.048, 0.2488, 0.9488], ["N", 0.7396, 0.2924, 0.6656], ["N", 0.7741, 0.0171, 0.6653]]}, "definitions": "The barrier for holes is the channel's valence edge less the insulator's, and that for electrons is the insulator's conduction edge less the channel's. By our own rule, the glass's valence edge passes over one filled level for every 20 anions, which in oxides usually puts it 0.2 to 0.7 eV under the highest, and with nitrogen can put it further. Its conduction edge passes over up to as many empty levels that are spread over fewer than ten atoms.", "run_times": ["r²SCAN and HSE06 on the channel's crystal in our DFT code (8 atoms): 85 s on 16 vCPUs (Intel Xeon).", "melt, quench and vibrations of the glass with PET-MAD, 6 runs (135 atoms): 2,981 to 3,969 s each on 4 vCPUs (AMD EPYC).", "r²SCAN relaxation of the glass in our DFT code, 6 runs (135 atoms): 101 to 313 s each on 16 vCPUs (AMD EPYC, Intel Xeon).", "levels of the glass in our DFT code, once with HSE06 and twice with dielectric-dependent PBE0, 6 runs (135 atoms): 125 to 267 s each on 16 vCPUs (AMD EPYC).", "melt and quench of the insulator on the channel with PET-MAD, 10 runs (274 atoms): 1,048 to 1,700 s each on 16 vCPUs (AMD EPYC, Intel Xeon).", "r²SCAN relaxation of the stack in our DFT code, 10 runs (274 atoms): 141 to 676 s each on 16 vCPUs (AMD EPYC, Intel Xeon)."]}